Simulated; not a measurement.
{"formula": "La3YO6", "space_group": "Ia-3", "property": "barrier to an ion's migration", "of": {"ion": "La", "charge": 3, "mechanism": "interstitial", "path": "the easiest"}, "method": {"name": "r²SCAN in a supercell, on paths from nudged elastic bands in the learned potential PET-MAD", "program": "The DFT code, with UPET 0.3.1 and ASE 3.30 for the paths", "known_error": "For insulators' own interstitials we have compared only four barriers with measurements, and plain r²SCAN was 0.2 to 0.4 eV too low for F in three fluorites, and 0.06 for Ag in AgBr; the highest of those barriers is about 1.0 eV."}, "notes": ["The barrier is the least energy, above the lowest form of one isolated interstitial, at which the hops that were found join into an endless path. The energy to make the interstitial, its binding to other defects, and zero-point motion are left out.", "The potential's own values and the hops' lengths come from structures that the learned potential PET-MAD relaxed and DFT didn't. The potential was trained on r²SCAN, and has no notion of charge.", "Within one search, any second potential only recalculates the energies, with no atom moved, and its figures aren't given here.", "The search follows a limited number of forms and hops, and can miss a lower path.", "Fixed settings of the search for hops, unless a run says otherwise: BFGS relaxes the defect's forms to 0.015 eV/Å or for 150 steps, whichever comes first. A band starts with 5 to 9 images between its ends, and has springs of 1 eV/Å² and the improved tangent. FIRE moves it to 0.3 eV/Å or for 25 steps, and then, with its top image climbing and looser limits for the others, to 0.04 eV/Å or for 80 steps. A band that passes a resting place is split there. A top image that hasn't settled is then moved on its own, by BFGS. A hop is given up if its ends relax to other places, if over 0.12 eV/Å is left on its top image, or if an atom jumps over 2.2 Å between images. In a larger cell BFGS relaxes each form and saddle to 0.01 eV/Å or for 110 steps, with a saddle kept from moving along its band. Any band still running 120 minutes into the search is stopped, and so is any relaxation at 180 minutes.", "Fixed settings of DFT's correction of a hop: it takes up to 10 quasi-Newton steps, which start from the potential's force constants and move no atom over 0.2 Å. They end once the next is predicted to change the energy by under 0.02 eV, or 0.06 after the last that is allowed, and that change is added. A saddle whose first forces reach 0.15 eV/Å (rms) is also tested by a step off it, if any step is left.", "The remaining notes are on the crystal's structure and ground state.", "The gap in r²SCAN is typically 20 to 30% too narrow, by our tests."], "caution": "Some of these results are doubtful; see the notes after them.", "values": {"barrier_eV": 1.06, "path_crosses_the_crystal": "in all three directions", "hops_calculated_in_DFT": [{"between": "form A and form B", "length_Å": 2.38, "direction": "along ⟨111⟩", "saddle_above_the_lowest_form_eV": 1.06}], "neighbours_of_the_moving_ion": {"at_the_limiting_saddle": "3 O at 2.18 to 2.27 Å, 1 more O at 2.69 Å and 1 Y at 2.95 Å", "nearest_other_atom_there": "O at 3.01 Å", "nearest_O_there_had_they_not_moved": "1.81 to 2.26 Å"}, "by_the_learned_potential_alone": {"barrier_without_size_correction_eV": null, "energies_along_the_limiting_hop_without_size_correction_eV": [0.0, 0.37, 0.72, 1.0, 0.79, 0.51, 0.41], "limiting_hop_bows_by_Å": 0.3}}, "structure": {"cell": {"a": 11.192}, "sites": [["La", "24d", 0.2815, 0, 0.25], ["Y", "8a", 0, 0, 0], ["O", "48e", 0.0954, 0.1343, 0.6266]], "relaxed_in": "r²SCAN", "starting_structure": "an ordered model of a disordered alloy, made by putting other elements into a structure from the Materials Project or the Crystallography Open Database and relaxing it with the learned potential PET-OMat"}, "ground_state": {"method": "r²SCAN", "program": "dft", "energy_above_hull_meV_per_atom": 23, "magnetic_order": "none"}, "notes_on_the_results": {"notes": ["The supercell has 80 atoms and repeats every 11.2 Å, with the crystal's lattice held. The interstitial is made by adding La³⁺, against a uniform background charge, so no polaron goes with it. A real interstitial may take a lower charge than that.", "As the potential relaxes it in this supercell, without DFT, the interstitial can rest in several forms. Form A is at (0.13, 0.13, 0.13), with 6 O at 2.36 to 2.54 Å and 1 Y at 2.99 Å. Form B, which is 0.41 eV higher, is at (0.00, 0.25, 0.01), with 6 O at 2.24 to 2.62 Å and 2 Y at 3.12 Å.", "The barrier isn't corrected for the strain between the defect and its periodic copies, which is often worth 0.1 eV. The potential's correction, from a cell of 320 atoms (19.4 Å), wasn't applied, since its energies, on structures that it relaxed and DFT didn't, shift there against each other by up to 0.36 eV, which is more than strain would explain, so the cell's size may matter more than usual.", "On the potential's interstitial and saddle, r²SCAN found forces of 0.18 eV/Å (rms). Relaxing them in r²SCAN moved atoms by up to 0.16 Å. That took 1 step for the interstitial and 2 steps for the saddle.", "The potential's own barrier has no value, since the interstitial's forms shift against each other by 0.24 eV between supercells of 80 and 320 atoms. Taken as they stand, its energies give 1.00 eV in this supercell.", "The remaining notes are on the crystal's structure and ground state.", "Another structure of this formula, one built by analogy in space group R-3, lies 20 meV per atom below the crystal."]}, "run_times": {"this_property": ["The learned potential PET-MAD, relaxations and nudged elastic bands for an interstitial's hops (81 atoms, at least 1 path, minima and saddles relaxed again with 321 atoms): 3.0 min on 16 vCPUs (AMD EPYC).", "The learned potential PET-MAD, finite-difference Hessian to precondition DFT's steps, 2 runs (81 atoms): 1.8 min each on 4 vCPUs (AMD EPYC).", "r²SCAN single point, 6 runs (81 atoms, 1 k-point, charged cell): 36 to 46 s each on 4 vCPUs (AMD EPYC), summing to 4.1 min.", "Together these used 79 vCPU-minutes."]}}